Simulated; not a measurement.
{"formula": "La2PtZn", "space_group": "Amm2", "property": "Bader charges", "method": {"name": "r²SCAN, with Bader's analysis of the density", "program": "our DFT code", "known_error": "In our tests on over 100 crystals, our DFT code's and VASP's mean charges of an element differed by 0.01 e in the median, and by about 0.3 e at most, in perchlorates, where our DFT code's match a calculation with all the electrons."}, "notes": ["Sites are numbered by element in the order of the structure's list, and are given only where an element's atoms differ by 0.05 e or more.", "A Bader charge is not an oxidation state: in a salt it's usually smaller, and in an alloy it also counts how the atoms share the space.", "Our own script averages the atoms' charges, and gives any maximum of the density on a bond between two like atoms of a non-metal or metalloid to those atoms.", "Electrons between the atoms, as in an electride, count as an atom's unless the density has a maximum there.", "The values leave out spin–orbit coupling."], "values": {"mean_charges_e": {"La": 1.32, "Pt": -1.81, "Zn": -0.82}, "charges_of_unlike_sites_e": {"La1": 1.28, "La2": 1.35}, "mean_basin_volumes_Å3": {"La": 25.0, "Pt": 31.6, "Zn": 23.8}}, "structure": {"cell": {"a": 4.56, "b": 4.046, "c": 11.424}, "sites": [["La", "2a", 0, 0, 0], ["La", "2b", 0.5, 0, 0.2722], ["Pt", "2a", 0, 0, 0.7046], ["Zn", "2b", 0.5, 0, 0.5623]], "relaxed_in": "r²SCAN", "starting_structure": "a calculated one from the Alexandria database"}, "ground_state": {"method": "r²SCAN", "program": "our DFT code", "energy_above_hull_meV_per_atom": 37, "magnetic_order": "none"}, "notes_on_the_results": {"notes": ["The remaining notes are on the crystal's structure and ground state.", "The crystal's relaxation began in space group Pm with 4 atoms in the primitive cell, and ended within 0.03 Å of the higher symmetry of space group Amm2.", "Another structure of this formula, one from Alexandria in space group P2_1/m, lies 13 meV per atom below the crystal."]}, "run_times": {"this_property": ["Our DFT code, r²SCAN single point with Bader charges (4 atoms, 2,040 k-points): 20 s on 16 vCPUs (AMD EPYC)."]}}